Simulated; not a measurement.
{"formula": "Pd2Cu5Au5", "space_group": "C2/m", "property": "orbital make-up of the electronic states", "method": {"name": "r²SCAN, with Löwdin's projections of the states", "program": "our DFT code", "known_error": "In our tests on 61 crystals, our DFT code and VASP agreed within 0.05 eV on a centre and 1 point on a share nine times in ten, but another choice of orbitals often changes a share by 10 to 60% of itself, and typically moves a centre by 0.1 eV, or by 0.3 for an early metal's d and 0.7 for a metal's p."}, "notes": ["Our DFT code projects the states on free atoms' orbitals, made orthogonal by Löwdin's method, and our own script averages over energy, so counts and shares are approximate.", "A shell's centre is the mean energy of the middle 80% of its filled states, over all its element's atoms, and its marks are the means around their 10% and 90% points. Its count includes its share of the bonds, so a formally empty shell has one too.", "Energies are from the Fermi level, and states are counted down to −12 eV. A shell may have gaps between its marks, so its centre is a mean and needn't be a level. Weight in a distant band can pull a mark far out, and the centre too.", "Densities of states are of both spins, and are converged to about 5%, except beside narrow peaks and in dips. Those at the Fermi level are averaged over about 0.1 eV, so beside a steep edge they take in its tail.", "These states are calculated without spin–orbit coupling, which would split Au 5d."], "caution": "Some of these results are doubtful; see the notes after them.", "structure": {"cell": {"a": 12.491, "b": 4.456, "c": 7.338, "beta": 120.39}, "sites": [["Pd", "4i", 0.1595, 0, 0.8052], ["Cu", "2a", 0, 0, 0], ["Cu", "4i", 0.0772, 0, 0.3959], ["Cu", "4i", 0.2368, 0, 0.2209], ["Au", "2d", 0, 0.5, 0.5], ["Au", "4i", 0.3207, 0, 0.6375], ["Au", "4i", 0.4133, 0, 0.0714]], "relaxed_in": "r²SCAN", "starting_structure": "a calculated one from the Alexandria database"}, "values": {"filled_shells": {"Pd 4d": {"electrons_per_atom": 9.5, "centre_eV": -2.58, "lower_mark_eV": -5.1, "upper_mark_eV": -1.1}, "Cu 3d": {"electrons_per_atom": 9.8, "centre_eV": -2.42, "lower_mark_eV": -4.1, "upper_mark_eV": -1.4}, "Au 5d": {"electrons_per_atom": 9.7, "centre_eV": -4.63, "lower_mark_eV": -6.3, "upper_mark_eV": -2.1}}, "states_at_the_fermi_level_per_eV_per_atom": 0.27, "mean_states_per_eV_per_atom_in_ranges_from_the_fermi_level": {"−1.5 to 0 eV": 0.83, "−0.3 to 0 eV": 0.27, "0 to 0.3 eV": 0.29, "0 to 1.5 eV": 0.28}, "shares_at_the_fermi_level_percent": {"Pd 4d": 16, "Cu 3d": 15, "Au 5d": 12, "the rest": 58}, "states_at_the_fermi_level_per_eV_per_atom_of_its_element": {"Pd 4d": 0.25, "Cu 3d": 0.094, "Au 5d": 0.076}}, "ground_state": {"method": "r²SCAN", "program": "our DFT code", "energy_above_hull_meV_per_atom": 55, "magnetic_order": "none"}, "notes_on_the_results": {"notes": ["Within 1.5 eV of the Fermi level the density of states, per eV and atom and averaged over about 0.1 eV, is highest (2.59) at the lower end of that range. Within 1.5 eV of the Fermi level it is lowest (0.24) at the upper end of that range.", "The rest of the states lies in shells that aren't named, such as most elements' outer s, or in no orbital, as between the atoms. At the Fermi level it is so large that the named shells are a poor description. Most metals' empty p shells aren't projected on, so their neighbours' counts and shares take in part of that weight."]}, "run_times": {"this_property": ["Our DFT code, r²SCAN single point with density of states (12 atoms, 9×9×9 k-mesh, 17×17×17 k-mesh for the density of states): 3.8 min on 16 vCPUs (Intel Xeon)."]}}